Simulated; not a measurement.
{"material": "amorphous ErTaO₄ on monolayer WS₂", "family": "amorphous insulators on monolayer channels", "design": {"channel": "WS2", "host": "Ta", "guest": "Er", "share": 0.5, "nitrogen": 0}, "what": "one periodic stack of amorphous ErTaO₄ and monolayer WS₂, with two interfaces", "formula": "Er18Ta18W12H8O76S24", "method": "A stack is periodic, with one perfect trigonal prismatic sheet of 12 formula units between the two faces of a film of the insulator. The film was melted and quenched alone by the learned potential PET-MAD, with every mass set to 25 u, and four hydrogens on each face, which extra anions balance (two H₂O in an oxide). Restraints kept it within 21 Å, the anions apart, and each hydrogen on an anion near its face. That potential, with D3's dispersion, laid the sheet on the film and set the stack's height. Then r²SCAN+rVV10 relaxed its atoms for up to about eight steps at Γ, and r²SCAN at one other k-point lined up the sheet and the film's middle by the potentials at their atoms. The insulator's edges are medians over 6 cells of the glass alone, which PET-MAD quenched and r²SCAN relaxed. They are from PBE0 with 1/ε∞ of exact exchange, in one snapshot of PET-MAD's zero-point and 300 K vibrations. The sheet is cut from the 2H crystal, as r²SCAN+rVV10 relaxes that. Its edges are the free sheet's in HSE06, each moved as spin–orbit coupling moves r²SCAN's. The code is our DFT code, but for the crystal, the spin–orbit shifts and the glass's ε∞, which are VASP's.", "check_against_measurements": {"summary": "This method failed its check, against 20 barriers for holes by photoemission on MoS₂ and WS₂ of one or more layers. A change of insulator was 1.31 eV off (root mean square), where 0.5 was allowed and predicting no change gives 1.28. The values were 1.0 eV off, and the worst, one each of TiO₂ and ZnO, 2.5 eV. Three changes of channel on silica were 0.95 eV off, against 0.57. Six conduction edges by internal photoemission were from 0.4 eV too low to 1.4 eV too high. These figures are from before hydrogen was tethered to the anions in the melt. The channel's gap, which the barrier for electrons subtracts, is unchecked, as are the density, the permittivity and the bonds.", "properties": {}}, "known_limit": "Where our DFT code holds a lanthanide's 4f shell in the core, it uses pslibrary's PAW files with an added f projector. That projector was set by agreement with VASP, so a repeat in VASP isn't wholly independent.", "caveats": ["The barriers rest on the dipoles of the film's faces, which the potential and the assumed amount of hydrogen set, and the standard errors leave that out. The potential feels no long-range field, and nothing keeps a film unpolarised. So a stack's barriers are for the film's middle, between faces whose own can differ by 2 eV. An insulator that is grown on a sheet may meet it quite differently, and its screening of the sheet's gap isn't included.", "A stack has a gap if r²SCAN gives it over 0.3 eV at its one k-point. The others are averaged in, and the mean is unsound if they are the majority.", "The learned potential treated Er as Y. DFT has Er with its 4f shell in the core, so the edges leave out any 4f levels.", "By our own rule, a cell is partly crystallised if its cations' strongest Bragg peak is over half a perfect crystal's. Glassy ones have 0.15 to 0.4 of it, and some lie between.", "The hybrid's gaps of these glasses can miss those of real films by about 2 eV either way. Silica's is 9.9 eV against a measured 8.9 (Afanas'ev and Stesmans, 2000).", "The quick quench leaves defects in some films, such as molecules of water, or silicon with under four anions."], "this_stack": {"electron_barrier_ev": 0.851, "hole_barrier_ev": 2.759, "r2scan_gap_at_one_k_point_ev": 2.456}, "mean_of_all_stacks": {"electron_barrier_ev": 1.552, "hole_barrier_ev": 2.058, "percent_with_a_gap": 100.0}, "partly_crystallised": false, "strongest_bragg_peak_of_the_cations": 0.191, "closest_pair_across_without_hydrogen": {"atoms": "S–O", "angstrom": 2.99}, "hydrogens_on_no_anion": 0, "oxygens_with_two_or_more_hydrogens": 0, "quench_ps": 13.8, "structure_from_learned_potential": {"lattice_angstrom": [[10.97, 0.0, 0.0], [-5.485, 9.5, 0.0], [0.0, 0.0, 25.72]], "sites_fractional": [["W", 0.1567, 0.6832, 0.0488], ["S", 0.8232, 0.35, 0.9875], ["S", 0.8229, 0.349, 0.109], ["W", 0.3229, 0.0158, 0.0481], ["S", 0.9892, 0.6826, 0.9885], ["S", 0.9896, 0.6836, 0.1091], ["W", 0.1557, 0.1825, 0.048], ["S", 0.8234, 0.8491, 0.9871], ["S", 0.823, 0.8498, 0.1085], ["W", 0.3235, 0.517, 0.0481], ["S", 0.9902, 0.1832, 0.987], ["S", 0.9896, 0.1824, 0.1087], ["W", 0.4897, 0.8494, 0.0483], ["S", 0.1564, 0.5173, 0.9883], ["S", 0.1567, 0.516, 0.109], ["W", 0.4908, 0.3492, 0.048], ["S", 0.1563, 0.0163, 0.9877], ["S", 0.156, 0.0166, 0.1084], ["W", 0.6562, 0.6829, 0.0478], ["S", 0.3235, 0.3495, 0.9876], ["S", 0.3236, 0.3498, 0.1079], ["W", 0.8228, 0.0161, 0.0477], ["S", 0.4892, 0.6827, 0.9873], ["S", 0.4898, 0.6826, 0.1088], ["W", 0.6562, 0.1823, 0.048], ["S", 0.3222, 0.8485, 0.9878], ["S", 0.3232, 0.8502, 0.1092], ["W", 0.8226, 0.5154, 0.0486], ["S", 0.4892, 0.1817, 0.9872], ["S", 0.4892, 0.1825, 0.1087], ["W", 0.9896, 0.85, 0.048], ["S", 0.6575, 0.5165, 0.9875], ["S", 0.6563, 0.5167, 0.1088], ["W", 0.9894, 0.3489, 0.0482], ["S", 0.6556, 0.0155, 0.9871], ["S", 0.6568, 0.0164, 0.1088], ["O", 0.9959, 0.7772, 0.2844], ["Er", 0.5433, 0.788, 0.6997], ["Ta", 0.3163, 0.3533, 0.5686], ["O", 0.2377, 0.4594, 0.5948], ["O", 0.2368, 0.2805, 0.2267], ["O", 0.2348, 0.1613, 0.5916], ["O", 0.9677, 0.8173, 0.3887], ["O", 0.3977, 0.4914, 0.5099], ["O", 0.0816, 0.5971, 0.461], ["O", 0.3182, 0.688, 0.6994], ["O", 0.4492, 0.7885, 0.3543], ["Er", 0.8472, 0.4333, 0.47], ["O", 0.427, 0.3636, 0.7867], ["Er", 0.5586, 0.8187, 0.5309], ["O", 0.1891, 0.8522, 0.6123], ["O", 0.3761, 0.0752, 0.667], ["O", 0.7827, 0.0339, 0.3844], ["Er", 0.4975, 0.0088, 0.3645], ["Ta", 0.8387, 0.1917, 0.5643], ["O", 0.5051, 0.4144, 0.5852], ["O", 0.31, 0.9744, 0.3228], ["O", 0.0766, 0.6144, 0.5591], ["O", 0.5955, 0.2687, 0.3653], ["Er", 0.4496, 0.2154, 0.7458], ["O", 0.2191, 0.4323, 0.8795], ["Ta", 0.9277, 0.1747, 0.424], ["O", 0.9724, 0.1412, 0.5726], ["O", 0.9645, 0.8788, 0.587], ["Ta", 0.7889, 0.307, 0.3279], ["O", 0.9659, 0.3484, 0.294], ["O", 0.6294, 0.0067, 0.7265], ["O", 0.9659, 0.5325, 0.7775], ["O", 0.18, 0.7977, 0.7759], ["O", 0.6708, 0.9416, 0.8355], ["O", 0.6177, 0.6664, 0.867], ["O", 0.3608, 0.9569, 0.5278], ["O", 0.8346, 0.3644, 0.5601], ["O", 0.7961, 0.6685, 0.7886], ["O", 0.9495, 0.9103, 0.8292], ["Er", 0.67, 0.3644, 0.6146], ["O", 0.2222, 0.041, 0.2221], ["O", 0.4099, 0.3749, 0.343], ["O", 0.5283, 0.1614, 0.576], ["O", 0.2394, 0.5301, 0.3154], ["Ta", 0.6014, 0.4411, 0.3618], ["O", 0.5514, 0.4732, 0.4273], ["O", 0.7069, 0.6602, 0.3394], ["O", 0.7929, 0.2364, 0.8539], ["O", 0.8555, 0.306, 0.3964], ["Er", 0.0766, 0.0474, 0.5247], ["O", 0.8261, 0.6067, 0.6169], ["O", 0.1916, 0.0683, 0.7459], ["O", 0.0057, 0.5478, 0.8798], ["Er", 0.1728, 0.4814, 0.5043], ["Er", 0.8315, 0.5769, 0.7186], ["O", 0.6442, 0.7523, 0.4692], ["O", 0.9352, 0.0256, 0.4596], ["O", 0.8483, 0.62, 0.5119], ["Er", 0.7832, 0.8428, 0.4069], ["O", 0.0489, 0.5958, 0.6806], ["O", 0.6531, 0.3684, 0.6977], ["Er", 0.3216, 0.35, 0.4324], ["O", 0.8526, 0.2223, 0.756], ["Ta", 0.8322, 0.102, 0.6972], ["Er", 0.6226, 0.5603, 0.5098], ["O", 0.5316, 0.1191, 0.8008], ["Ta", 0.9323, 0.6664, 0.3487], ["Ta", 0.3882, 0.9844, 0.6071], ["O", 0.1447, 0.8499, 0.896], ["Ta", 0.2189, 0.782, 0.4836], ["O", 0.8005, 0.5347, 0.4015], ["O", 0.3365, 0.1678, 0.4715], ["O", 0.1114, 0.085, 0.3159], ["O", 0.2156, 0.5314, 0.7861], ["O", 0.6431, 0.6524, 0.6801], ["O", 0.0617, 0.206, 0.8111], ["O", 0.7473, 0.9261, 0.6519], ["Er", 0.0235, 0.3867, 0.8308], ["O", 0.9367, 0.2822, 0.4882], ["Er", 0.218, 0.6446, 0.6243], ["O", 0.6717, 0.1332, 0.3043], ["Ta", 0.7817, 0.7744, 0.6362], ["Ta", 0.1588, 0.9633, 0.2877], ["O", 0.8003, 0.1946, 0.6393], ["O", 0.7753, 0.4714, 0.3072], ["O", 0.6843, 0.043, 0.5347], ["Er", 0.1939, 0.3124, 0.3039], ["O", 0.6264, 0.3466, 0.4983], ["Ta", 0.9757, 0.7106, 0.565], ["O", 0.2985, 0.8377, 0.4195], ["Ta", 0.2695, 0.6478, 0.3705], ["Er", 0.4022, 0.516, 0.8229], ["O", 0.0945, 0.8488, 0.507], ["Ta", 0.0243, 0.0509, 0.776], ["Ta", 0.7203, 0.7834, 0.8149], ["O", 0.5545, 0.0878, 0.4454], ["O", 0.1016, 0.261, 0.3915], ["O", 0.0162, 0.1277, 0.6958], ["O", 0.2774, 0.5338, 0.4237], ["Ta", 0.6819, 0.0913, 0.7984], ["Ta", 0.155, 0.6368, 0.7455], ["O", 0.8243, 0.9559, 0.7538], ["O", 0.3258, 0.7081, 0.5183], ["O", 0.4508, 0.8552, 0.6164], ["Er", 0.008, 0.7271, 0.8356], ["O", 0.1836, 0.2766, 0.5066], ["O", 0.0858, 0.6393, 0.3546], ["O", 0.6626, 0.7248, 0.5737], ["O", 0.553, 0.7066, 0.774], ["O", 0.9341, 0.8156, 0.6861], ["Er", 0.1319, 0.0061, 0.6622], ["Ta", 0.4878, 0.1528, 0.4965], ["H", 0.0453, 0.4445, 0.2974], ["H", 0.6876, 0.6813, 0.305], ["H", 0.277, 0.3387, 0.1964], ["H", 0.2321, 0.1389, 0.2177], ["H", 0.7474, 0.2507, 0.8833], ["H", 0.0598, 0.5799, 0.9113], ["H", 0.1929, 0.9499, 0.8947], ["H", 0.2092, 0.3664, 0.9061]]}, "structure_after_r2scan": {"lattice_angstrom": [[10.97, 0.0, 0.0], [-5.485, 9.5, 0.0], [0.0, 0.0, 25.72]], "sites_fractional": [["W", 0.1432, 0.6959, 0.0459], ["S", 0.8096, 0.3617, 0.9848], ["S", 0.8097, 0.3614, 0.1069], ["W", 0.3096, 0.0283, 0.0455], ["S", 0.9755, 0.6943, 0.9849], ["S", 0.9765, 0.696, 0.1069], ["W", 0.1427, 0.1947, 0.0455], ["S", 0.8096, 0.8616, 0.984], ["S", 0.8099, 0.8619, 0.1062], ["W", 0.3106, 0.5296, 0.0457], ["S", 0.9767, 0.1957, 0.9843], ["S", 0.9763, 0.1947, 0.1066], ["W", 0.4765, 0.8618, 0.0458], ["S", 0.1436, 0.5291, 0.9854], ["S", 0.1433, 0.5288, 0.1068], ["W", 0.4776, 0.3617, 0.0458], ["S", 0.1431, 0.0287, 0.9843], ["S", 0.1425, 0.0282, 0.1062], ["W", 0.6432, 0.6951, 0.0453], ["S", 0.3109, 0.362, 0.9852], ["S", 0.3101, 0.3621, 0.1062], ["W", 0.81, 0.0285, 0.0452], ["S", 0.4765, 0.6955, 0.9843], ["S", 0.4773, 0.6955, 0.1067], ["W", 0.643, 0.1947, 0.0458], ["S", 0.3101, 0.8615, 0.9848], ["S", 0.31, 0.8624, 0.1069], ["W", 0.8098, 0.5285, 0.046], ["S", 0.4768, 0.195, 0.9846], ["S", 0.4762, 0.1946, 0.1068], ["W", 0.9764, 0.8618, 0.0452], ["S", 0.6438, 0.5283, 0.9846], ["S", 0.6432, 0.5289, 0.1068], ["W", 0.9764, 0.3617, 0.0458], ["S", 0.6428, 0.0283, 0.9845], ["S", 0.6437, 0.0283, 0.1066], ["O", 0.9895, 0.7711, 0.2891], ["Er", 0.5477, 0.7866, 0.6982], ["Ta", 0.3238, 0.3518, 0.5705], ["O", 0.2463, 0.4607, 0.5956], ["O", 0.2433, 0.2801, 0.232], ["O", 0.2417, 0.1579, 0.5932], ["O", 0.9719, 0.8098, 0.3947], ["O", 0.4054, 0.4874, 0.5115], ["O", 0.0933, 0.5916, 0.4614], ["O", 0.3248, 0.6908, 0.6971], ["O", 0.4397, 0.7827, 0.3551], ["Er", 0.8588, 0.4335, 0.4741], ["O", 0.4266, 0.3608, 0.7816], ["Er", 0.5677, 0.8167, 0.5326], ["O", 0.1945, 0.85, 0.6125], ["O", 0.3801, 0.0732, 0.6682], ["O", 0.8014, 0.0316, 0.3856], ["Er", 0.4851, 0.9993, 0.3668], ["Ta", 0.8474, 0.1901, 0.5643], ["O", 0.5144, 0.4114, 0.585], ["O", 0.3041, 0.9726, 0.3262], ["O", 0.0844, 0.6143, 0.558], ["O", 0.5907, 0.262, 0.3701], ["Er", 0.4577, 0.2162, 0.7438], ["O", 0.222, 0.4349, 0.8731], ["Ta", 0.9377, 0.1735, 0.4268], ["O", 0.9797, 0.1381, 0.5742], ["O", 0.9695, 0.8773, 0.5879], ["Ta", 0.7823, 0.2966, 0.3347], ["O", 0.9568, 0.3373, 0.3], ["O", 0.6357, 0.0026, 0.725], ["O", 0.9666, 0.5252, 0.7722], ["O", 0.1781, 0.7899, 0.7742], ["O", 0.6726, 0.9354, 0.8328], ["O", 0.6122, 0.6539, 0.8621], ["O", 0.3662, 0.9561, 0.5293], ["O", 0.8402, 0.3626, 0.5613], ["O", 0.7982, 0.6611, 0.7855], ["O", 0.9464, 0.9005, 0.8272], ["Er", 0.6769, 0.3622, 0.614], ["O", 0.2113, 0.0317, 0.2251], ["O", 0.4104, 0.371, 0.3475], ["O", 0.5356, 0.1602, 0.5769], ["O", 0.2322, 0.5167, 0.3215], ["Ta", 0.6035, 0.4374, 0.3655], ["O", 0.557, 0.4727, 0.4309], ["O", 0.713, 0.6599, 0.3457], ["O", 0.8041, 0.233, 0.8516], ["O", 0.8528, 0.2957, 0.4029], ["Er", 0.0846, 0.0464, 0.5277], ["O", 0.8296, 0.6021, 0.6178], ["O", 0.1953, 0.0623, 0.7448], ["O", 0.0117, 0.5437, 0.8735], ["Er", 0.1849, 0.4805, 0.5061], ["Er", 0.8354, 0.5726, 0.7164], ["O", 0.6521, 0.7504, 0.4716], ["O", 0.9426, 0.0246, 0.4643], ["O", 0.8547, 0.6183, 0.5134], ["Er", 0.7962, 0.8446, 0.4117], ["O", 0.0564, 0.5947, 0.6758], ["O", 0.6571, 0.3665, 0.6962], ["Er", 0.3295, 0.3489, 0.4361], ["O", 0.8581, 0.2176, 0.7545], ["Ta", 0.8371, 0.0979, 0.6959], ["Er", 0.6297, 0.5582, 0.5113], ["O", 0.5396, 0.1213, 0.7983], ["Ta", 0.9317, 0.6597, 0.353], ["Ta", 0.3946, 0.9843, 0.6081], ["O", 0.1406, 0.8449, 0.8905], ["Ta", 0.2238, 0.7782, 0.4874], ["O", 0.8042, 0.5235, 0.4055], ["O", 0.346, 0.1697, 0.4737], ["O", 0.106, 0.0809, 0.3189], ["O", 0.2159, 0.5227, 0.7798], ["O", 0.6462, 0.6503, 0.6802], ["O", 0.0625, 0.1996, 0.8091], ["O", 0.7494, 0.9222, 0.6503], ["Er", 0.0283, 0.3828, 0.8258], ["O", 0.9514, 0.2854, 0.4916], ["Er", 0.2302, 0.6484, 0.6219], ["O", 0.6657, 0.122, 0.3117], ["Ta", 0.7856, 0.7718, 0.6369], ["Ta", 0.151, 0.9574, 0.2911], ["O", 0.8057, 0.1927, 0.6389], ["O", 0.7704, 0.4634, 0.3122], ["O", 0.6931, 0.0404, 0.5345], ["Er", 0.2023, 0.3083, 0.309], ["O", 0.6371, 0.3443, 0.4988], ["Ta", 0.9813, 0.7086, 0.567], ["O", 0.3014, 0.8343, 0.4232], ["Ta", 0.2663, 0.6392, 0.3753], ["Er", 0.4023, 0.5127, 0.8174], ["O", 0.0999, 0.8466, 0.5087], ["Ta", 0.027, 0.0437, 0.7747], ["Ta", 0.7215, 0.7763, 0.8124], ["O", 0.5541, 0.0775, 0.4462], ["O", 0.1127, 0.2601, 0.3956], ["O", 0.0196, 0.1175, 0.6945], ["O", 0.2882, 0.5307, 0.4281], ["Ta", 0.6866, 0.0881, 0.797], ["Ta", 0.1569, 0.6327, 0.7416], ["O", 0.8276, 0.9494, 0.7515], ["O", 0.3342, 0.7059, 0.5224], ["O", 0.4591, 0.8561, 0.6166], ["Er", 0.0083, 0.7195, 0.832], ["O", 0.1921, 0.2746, 0.5093], ["O", 0.0868, 0.6352, 0.3573], ["O", 0.6667, 0.7196, 0.5741], ["O", 0.5547, 0.7022, 0.7706], ["O", 0.9397, 0.8107, 0.686], ["Er", 0.1374, 0.0015, 0.663], ["Ta", 0.4964, 0.1516, 0.4972], ["H", 0.0391, 0.4317, 0.3026], ["H", 0.7, 0.6844, 0.3108], ["H", 0.2745, 0.3321, 0.2], ["H", 0.2266, 0.1316, 0.2212], ["H", 0.762, 0.2496, 0.8816], ["H", 0.0681, 0.5764, 0.9046], ["H", 0.2005, 0.9452, 0.8918], ["H", 0.2162, 0.3783, 0.9026]]}, "definitions": "The barrier for holes is the channel's valence edge less the insulator's, and that for electrons is the insulator's conduction edge less the channel's. By our own rule, the glass's valence edge passes over one filled level for every 20 anions, which in oxides usually puts it 0.2 to 0.7 eV under the highest, and with nitrogen can put it further. Its conduction edge passes over up to as many empty levels that are spread over fewer than ten atoms.", "run_times": ["r²SCAN and HSE06 on the channel in our DFT code, 2 runs (3 to 12 atoms): 22 to 28 s each on 16 vCPUs (AMD EPYC, Intel Xeon).", "melt, quench and vibrations of the glass with PET-MAD, 6 runs (96 atoms): 819 to 1,031 s each on 4 vCPUs (Intel Xeon).", "r²SCAN relaxation of the glass in our DFT code, 6 runs (96 atoms): 144 to 791 s each on 16 vCPUs (AMD EPYC, Intel Xeon).", "levels of the glass in our DFT code, once with HSE06 and twice with dielectric-dependent PBE0, 6 runs (96 atoms): 209 to 1,172 s each on 16 vCPUs (AMD EPYC, Intel Xeon).", "melt and quench of the film with PET-MAD, 16 runs (120 atoms): 681 to 2,093 s each on 4 vCPUs (AMD EPYC, Intel Xeon).", "relaxation of the sheet on the film with PET-MAD and D3, 16 runs (156 atoms): 253 to 636 s each on 4 vCPUs (AMD EPYC, Intel Xeon).", "r²SCAN+rVV10 relaxation of the stack in our DFT code, 16 runs (156 atoms): 68 to 209 s each on 16 vCPUs (AMD EPYC, Intel Xeon)."]}